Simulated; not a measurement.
{"formula": "Tl4Cu3F10", "space_group": "I4/mmm", "property": "relaxed structure and formation energy", "method": {"name": "r²SCAN+U (U = 3 eV on Cu)", "program": "our DFT code", "known_error": "On oxides, oxysalts and halides of mono- and divalent Cu in our tests, each left out of the fit of its elements' energies, it missed measured formation enthalpies by 0.02 eV per atom on average. Its competing phases and elements may have used any of our builds. Put on one zero, their energies agreed within 0.13 meV per atom in nine of ten, but about one magnetic run in fifty ended in another state."}, "notes": ["A learned potential took the relaxation's first steps, and DFT finished it. No distortion of lower symmetry was looked for, except any that an order of spins or orbitals brings, so the crystal may be unstable against one.", "The values with spin–orbit coupling rest on a further run, with no atom moved and the spins started along c. All the others leave it out. In our tests on six compounds, our DFT code and VASP differed by 0.01 eV per atom on average in the coupling's effect on the formation energy.", "The hull is built from a list of measured and predicted phases of these elements, in the same method. Most of those were relaxed by a learned potential and then loosely by DFT, which in a few left the potential's cell as it was.", "The energies of the metals with a U, and of O₂, F₂ and Cl₂, each have a shift that is fitted to measured formation enthalpies.", "A label such as Tl1 counts that element's sites, in the structure's order.", "The formation energy is relative to hcp Tl, Cu's fitted energy and F₂'s fitted energy.", "Its gap is called direct or indirect in the zone of the magnetic cell, which is twice as large as the crystal's primitive cell and folds its bands.", "In our tests on five chlorides and bromides, the gap in r²SCAN with a U was up to 1.5 eV too narrow. We have tested no fluoride, whose gap may be several eV too narrow.", "r²SCAN+U can choose the wrong magnetic order, or give one to a crystal that really has none.", "Where Cu is beyond divalent, the gap and the moments can be false: r²SCAN with a U gave both to LaCuO₃, whose films are paramagnetic metals (Wang et al., arXiv:2504.07369, 2025)."], "caution": "Some of these results are doubtful; see the notes after them.", "values": {"formation_energy_eV_per_atom": -1.905, "energy_above_hull_meV_per_atom": 31, "band_gap_eV": 0.3, "gap_is_direct": false, "least_direct_gap_eV": 0.68, "density_g_per_cm3": 7.75, "volume_Å3_per_atom": 15.11, "magnetic_order": "antiferromagnetic", "kind_of_order_is_decided_in_this_method": false, "net_moment_μB_per_formula_unit": 0.0, "formation_energy_with_spin_orbit_eV_per_atom": -1.859, "band_gap_with_spin_orbit_eV": 0.31, "dimensions_of_bonding": 3, "is_polar": false, "nearest_neighbours_Å": {"Cu–F": 1.89, "Tl–F": 2.84}, "neighbours": {"Tl1": "9 F (4 at 2.84, 4 at 2.92 and 1 at 3.01 Å)", "Tl2": "12 F (4 at 2.86, 4 at 2.91 and 4 at 2.99 Å) [TlF₁₂ cuboctahedron]", "Cu1": "6 F (4 at 2.06 and 2 at 2.17 Å) [CuF₆ octahedron]", "Cu2": "6 F (1 at 1.89, 1 at 1.94 and 4 at 2.06 Å) [CuF₆ octahedron]", "F1, F2 and F4": "2 Cu at 1.94 to 2.17 Å (178 to 180° apart) and 4 Tl at 2.84 to 2.99 Å", "F3": "1 Cu at 1.89 Å and 5 Tl (4 at 2.92 and 1 at 3.01 Å)"}, "shortest_distances_of_other_pairs_Å": {"Tl–Cu": 3.51, "Tl–Tl": 3.94}, "lowest_mixture_of_other_formulas": [{"formula": "TlCuF3", "space_group": "I4/mcm", "share_of_atoms": 0.588, "formation_energy_eV_per_atom": -1.937, "structure_is_from": "our own calculations"}, {"formula": "Tl2CuF4", "space_group": "Cmce", "share_of_atoms": 0.412, "formation_energy_eV_per_atom": -1.934, "structure_is_from": "our own calculations"}], "energy_above_that_mixture_meV_per_atom": 31}, "structure": {"cell": {"a": 4.122, "c": 30.231}, "sites": [["Tl", "4e", 0, 0, 0.2982], ["Tl", "4e", 0, 0, 0.4285], ["Cu", "2a", 0, 0, 0], ["Cu", "4e", 0, 0, 0.136], ["F", "4c", 0, 0.5, 0], ["F", "4e", 0, 0, 0.0718], ["F", "4e", 0, 0, 0.1985], ["F", "8g", 0, 0.5, 0.137]], "relaxed_in": "r²SCAN+U (U = 3 eV on Cu)", "before_relaxation": {"source": "a calculated one from the Alexandria database", "space_group": "I4/mmm", "cell": {"a": 4.161, "c": 30.737}, "sites": [["Tl", "4e", 0, 0, 0.2976], ["Tl", "4e", 0, 0, 0.4324], ["Cu", "2a", 0, 0, 0], ["Cu", "4e", 0, 0, 0.1357], ["F", "4c", 0, 0.5, 0], ["F", "4e", 0, 0, 0.0706], ["F", "4e", 0, 0, 0.1999], ["F", "8g", 0, 0.5, 0.1371]]}}, "notes_on_the_results": {"notes": ["Through its 9 F, Tl1 shares faces with 5 Tl and 4 Cu, edges with 4 Tl, and corners with 8 Tl and 1 Cu. Through its 12 F, Tl2 shares faces with 6 Tl and 8 Cu, and corners with 12 Tl. Through its 6 F, Cu1 shares faces with 8 Tl, and corners with 6 Cu (Cu–F–Cu 180°). Through its 6 F, Cu2 shares faces with 8 Tl, and corners with 1 Tl and 5 Cu (Cu–F–Cu 178 to 180°).", "Another structure of this formula, one from Alexandria in space group I4/mmm too, with much the same sites, lies 7 meV per atom below the crystal. That structure has a formation energy of −1.912 eV per atom and 15.2 Å³ per atom, and is listed with 17 atoms in its primitive cell. On its own mesh of k-points, that structure's gap is 1.6 eV in r²SCAN+U (a full calculation may find another magnetic order, and a gap that differs by about 1 eV).", "The magnetic order is undecided, since a last start reached a state below the one that is given, and no other orders were tried there.", "Relaxed from bonds that are long and short in turn from ion to ion, which the starting structure's symmetry forbids, the crystal reaches a state with parallel spins that lies 155 meV per Cu below the state that is given, with a gap of about 2.0 eV. That shifts atoms by up to 0.22 Å, and the gain includes any tilts or other moves that come with it. So it would distort, and the values are the undistorted crystal's.", "Occupations of the d shells' natural orbitals, out of 1 for each spin, with U = 3 eV on Cu: Cu1, majority 1.00 × 3, 0.99 × 2 and minority 1.00 × 3, 0.99, 0.18; Cu2, majority 1.00 × 3, 0.99 × 2 and minority 1.00 × 3, 0.99, 0.20.", "The electrons with a U may settle in several states, and this is the lowest that a search found in this cell."]}, "run_times": {"relaxation_and_ground_state": ["The learned potential PET-MAD, first guess at the structure, which DFT may not use (17 atoms): 8 s on 4 vCPUs (AMD EPYC).", "Our DFT code, r²SCAN+U single point, 10 runs: from 14 s (17 atoms, 49 k-points, spin-polarised) to 72 s (17 atoms, 128 k-points, spin-polarised, light settings) on 4 vCPUs, summing to 5.4 min.", "Our DFT code, r²SCAN+U single point, 9 runs (spin-polarised): from 14 s (17 atoms, 200 k-points, light settings) to 61 s (34 atoms, 100 k-points, light settings) on 16 vCPUs, summing to 4.0 min.", "Our DFT code, r²SCAN+U search for the lowest filling of the orbitals, 4 runs (spin-polarised, light settings): from 25 s (34 atoms, 9 k-points) to 5.7 min (17 atoms, 25 k-points) on 4 vCPUs, summing to 8.6 min.", "Our DFT code, r²SCAN+U relaxation, 8 runs (spin-polarised): from 35 s (34 atoms, 20 k-points, 6 steps) to 2.0 min (34 atoms, 80 k-points, 11 steps) on 16 vCPUs (Intel Xeon), summing to 8.3 min.", "Our DFT code, r²SCAN+U single point with band energies, 4 runs (34 atoms, spin-polarised): from 37 s (36 k-points, bands at 11 k-points) to 88 s (200 k-points, bands at 85 k-points) on 16 vCPUs, summing to 3.9 min.", "Our DFT code, r²SCAN+U+SOC single point with band energies (34 atoms, 36 k-points, bands at 11 k-points): 2.4 min on 16 vCPUs (Intel Xeon).", "Together these used 5.9 vCPU-hours."]}}